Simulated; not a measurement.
{"material": "amorphous SiO₂/largely crystalline HfO₂ with an oxide layer of 50% Mo and 50% Zr", "family": "dipole layers between amorphous silica and largely crystalline hafnia", "design": {"dopant": "Zr", "codopant": "Mo", "share": 50}, "added_cations_1e14_per_cm2": {"Mo": 3.63, "Zr": 3.63}, "method": "Learned potentials made this structure. NEP89 quenched the two films, and PET-MAD relaxed them, and then, with every mass set to 25 u, melted the middle of the stack at 5000 K, held it at 3200 K for 4.5 ps, cooled it to 1400 K in 9 ps and then to 100 K, and relaxed it. r²SCAN at 500 eV (PAW, Γ point, dipole correction) then relaxed it for up to 12 steps, towards 0.12 eV/Å. Atoms tagged 0 stayed where the potentials put them, and those tagged 2 moved as one body. The undoped stacks' and crystalline oxides' values were calculated beforehand in the DFT code, with the same PAW files. A threshold shift is the vacuum step of a blank, which is the same stack with a layer of HfO₂, less this stack's.", "check_against_measurements": "This method missed its check: for six elements, differences between mean shifts were 0.32 V off, where 0.25 was allowed and predicting no change gives 0.44. That supports a large change's direction, and not its size. The other quantities are unchecked. No measured shift was compared for Mo. No measured shift was compared for Zr.", "limits": "There is no silicon channel, gate metal or fixed charge, and the layer was put at the interface by hand. The potentials have no explicit long-range electrostatics. PET-MAD's energies favour large dipoles more than r²SCAN's do, so it probably exaggerates differences between layers. The slab's free faces can set its gap. The melt's height is fixed by an assumed volume for each oxide, which the added thickness mostly repeats.", "note": "This is one small glass. Its step scatters from glass to glass by 0.6 to 1.2 V, depending on the layer, so only the mean of many is a prediction. A state's shares are as the DFT code divides it among the atoms, and another division would give other shares.", "zero_of_the_shifts": "The blank only adds HfO₂ to HfO₂, which should shift nothing, yet its vacuum step lies 0.26 ± 0.05 V from that of the stack with no layer, for an unknown cause. So the zero of these shifts is unsure by about that much, and those from the blank were mostly more negative than the measured ones. This layer's mean shift is negative from the blank and positive from the stack with no layer, so the calculation doesn't show which way it moves a threshold.", "threshold_shift_of_all_cells_V": {"mean": -0.153, "standard_error": 0.071, "cells": 123, "mean_from_the_stack_with_no_layer": 0.115}, "r2SCAN": {"vacuum_step_hafnia_less_silica_eV": -1.114, "slab_gap_eV": 2.59, "highest_filled_state_shares": {"Si": 0.0, "O": 0.95, "Hf": 0.05, "Zr": 0.0, "Mo": 0.0}, "lowest_empty_state_shares": {"Si": 0.0, "O": 0.36, "Hf": 0.01, "Zr": 0.05, "Mo": 0.58}, "threshold_shift_V": -0.718, "largest_force_left_eV_per_angstrom": 0.048, "dopants": {"Mo": {"effective_coordination_number": 3.97, "oxygen_bond_angstrom": 1.786, "share_of_its_oxygens_on_Si": 0.17, "share_of_its_oxygens_on_Hf": 0.33}, "Zr": {"effective_coordination_number": 5.01, "oxygen_bond_angstrom": 2.057, "share_of_its_oxygens_on_Si": 0.32, "share_of_its_oxygens_on_Hf": 0.32}}, "Si_O_Si_bridges": 44, "oxygens_on_one_Si": 8, "O_O_bonds": 0}, "structure_from_the_learned_potentials": {"cell_angstrom": [10.5, 10.5, 30.0], "elements": "Si O O O O Si O Si O O O O O O O O Si O O O O Si Si O Si Si Si Si O O O O O O O O O Si O O O Si Si O O O Si O Si Si Si Si O O Si O O O O O O O Si Si O O Si Si O Si O O Hf O O O Hf O O Hf O Hf Hf Hf O O O Hf Hf Hf O O O O O O O O O O O Hf O Hf Hf O O O Hf Hf O Hf O Hf O O O O O Hf Hf O O O O O Hf O O O O Hf Hf O Hf O O O O O O O Hf Hf O O Zr O O O Zr Mo Mo Mo O O O O O O O O Zr O O O Zr O Mo O O O", "tags": "1111100110011010000000000111011101111111110010011001101101101011000000012121111111212112121212121221222211211111112122222122211122122111222212221111111111111111111111111111", "positions_angstrom": [[1.127, 9.501, 11.384], [5.771, 3.382, 10.803], [7.797, 10.042, 12.714], [3.146, 6.789, 11.778], [3.985, 10.457, 10.336], [8.188, 0.898, 6.807], [1.486, 5.811, 5.158], [3.871, 10.472, 11.951], [0.777, 5.663, 12.237], [5.612, 6.841, 7.155], [10.018, 4.666, 8.418], [8.269, 3.34, 10.0], [0.367, 3.378, 13.806], [2.063, 1.444, 7.778], [8.752, 9.136, 10.336], [3.98, 1.221, 5.83], [5.26, 0.381, 6.4], [0.76, 6.857, 7.474], [5.217, 0.581, 8.001], [10.128, 4.132, 5.911], [8.543, 2.496, 7.134], [6.962, 6.324, 7.954], [1.515, 7.2, 6.068], [6.756, 0.891, 5.995], [4.861, 9.972, 9.109], [1.678, 6.505, 11.15], [9.582, 2.482, 10.478], [8.084, 1.12, 12.92], [9.312, 0.175, 5.833], [4.275, 1.509, 12.278], [7.533, 5.125, 11.797], [7.774, 6.091, 17.329], [3.102, 7.544, 6.281], [10.295, 9.555, 12.308], [6.762, 1.993, 12.778], [2.347, 9.995, 12.337], [6.257, 9.421, 9.727], [7.433, 6.33, 12.868], [1.322, 10.429, 10.08], [10.26, 1.679, 9.224], [6.64, 5.439, 9.312], [5.422, 2.657, 12.222], [1.259, 4.335, 5.872], [4.125, 8.691, 8.416], [1.636, 5.715, 9.731], [7.865, 5.227, 7.088], [2.407, 1.551, 6.148], [1.099, 7.977, 10.856], [0.901, 4.033, 12.422], [0.943, 5.465, 8.295], [9.067, 4.085, 7.167], [7.724, 9.165, 9.104], [5.898, 6.759, 13.117], [0.387, 9.993, 7.698], [8.801, 9.025, 11.948], [8.496, 1.332, 14.514], [1.448, 0.438, 5.452], [9.106, 1.556, 11.742], [4.975, 3.832, 13.244], [7.754, 7.709, 8.386], [0.235, 3.409, 11.102], [8.077, 10.421, 8.152], [7.054, 4.34, 10.447], [3.449, 3.943, 13.741], [0.643, 8.482, 5.515], [5.111, 9.277, 6.076], [0.287, 9.986, 6.074], [4.492, 8.036, 6.959], [2.027, 2.975, 5.414], [0.948, 0.635, 8.699], [1.867, 4.512, 7.375], [7.869, 5.886, 14.402], [8.431, 9.732, 23.303], [3.526, 4.518, 19.231], [4.55, 9.725, 24.789], [5.648, 1.759, 18.712], [9.943, 0.905, 20.672], [6.022, 2.741, 20.999], [8.364, 0.987, 19.376], [2.183, 6.205, 19.519], [6.279, 7.929, 19.035], [4.945, 8.048, 20.682], [0.597, 0.97, 24.4], [2.12, 9.657, 19.594], [7.316, 0.983, 23.02], [8.721, 6.243, 21.162], [2.454, 2.414, 17.374], [5.848, 0.978, 24.414], [7.494, 6.22, 19.486], [3.188, 6.216, 23.309], [3.511, 9.71, 21.173], [1.742, 9.718, 24.828], [6.019, 6.304, 20.973], [4.551, 6.22, 24.791], [3.486, 6.301, 21.118], [1.743, 6.215, 24.828], [10.0, 9.34, 16.434], [6.996, 6.232, 24.842], [1.746, 2.717, 24.827], [0.749, 6.152, 21.018], [4.601, 4.475, 22.826], [0.599, 7.968, 24.404], [4.597, 0.973, 22.828], [0.598, 4.468, 24.403], [2.248, 2.922, 19.35], [10.186, 1.638, 16.661], [4.554, 2.727, 24.783], [3.108, 2.87, 14.884], [7.429, 2.875, 19.473], [10.126, 7.925, 20.756], [0.695, 2.548, 20.618], [4.79, 1.099, 20.673], [5.996, 9.926, 20.531], [10.13, 4.422, 20.7], [9.844, 0.982, 22.816], [3.446, 2.754, 21.114], [9.848, 7.977, 22.821], [4.601, 7.968, 22.831], [9.801, 9.732, 24.774], [5.847, 4.478, 24.416], [8.434, 6.231, 23.309], [3.195, 5.494, 14.3], [7.319, 7.98, 23.023], [6.997, 2.729, 24.836], [6.993, 9.729, 24.833], [8.665, 9.635, 21.109], [4.905, 4.536, 20.718], [3.308, 0.939, 19.225], [2.07, 0.968, 23.012], [9.802, 6.226, 24.782], [3.633, 8.068, 19.119], [8.432, 2.732, 23.305], [3.187, 9.719, 23.31], [0.561, 0.395, 18.836], [7.585, 9.559, 19.273], [5.792, 4.637, 16.046], [9.845, 4.48, 22.82], [2.074, 7.967, 23.019], [7.318, 4.485, 23.025], [2.07, 4.468, 23.014], [8.727, 2.742, 21.177], [9.804, 2.728, 24.776], [5.85, 7.975, 24.418], [3.186, 2.72, 23.305], [1.02, 4.554, 19.112], [7.598, 10.386, 17.165], [4.129, 7.545, 13.301], [0.604, 7.089, 15.18], [2.169, 9.498, 17.454], [5.652, 7.419, 16.115], [1.165, 2.604, 15.501], [7.674, 1.38, 16.22], [1.938, 6.199, 15.656], [6.763, 6.017, 15.917], [8.406, 7.531, 12.405], [4.73, 9.359, 12.736], [3.209, 7.857, 15.142], [4.644, 10.147, 16.901], [1.576, 0.557, 15.412], [5.985, 1.656, 15.808], [7.885, 2.731, 17.297], [1.076, 7.919, 19.318], [3.927, 8.347, 17.008], [8.813, 7.95, 19.19], [8.745, 4.482, 19.289], [2.549, 6.599, 17.343], [4.337, 1.511, 17.24], [1.216, 4.639, 16.069], [0.624, 0.003, 16.875], [6.251, 4.57, 19.179], [2.511, 3.759, 12.426], [0.71, 9.757, 21.063]]}, "structure_after_r2SCAN": {"cell_angstrom": [10.5, 10.5, 30.0], "elements": "Si O O O O Si O Si O O O O O O O O Si O O O O Si Si O Si Si Si Si O O O O O O O O O Si O O O Si Si O O O Si O Si Si Si Si O O Si O O O O O O O Si Si O O Si Si O Si O O Hf O O O Hf O O Hf O Hf Hf Hf O O O Hf Hf Hf O O O O O O O O O O O Hf O Hf Hf O O O Hf Hf O Hf O Hf O O O O O Hf Hf O O O O O Hf O O O O Hf Hf O Hf O O O O O O O Hf Hf O O Zr O O O Zr Mo Mo Mo O O O O O O O O Zr O O O Zr O Mo O O O", "tags": "1111100110011010000000000111011101111111110010011001101101101011000000012121111111212112121212121221222211211111112122222122211122122111222212221111111111111111111111111111", "positions_angstrom": [[1.226, 9.565, 11.393], [5.874, 3.383, 10.738], [7.914, 10.1, 12.69], [3.309, 6.844, 11.646], [4.001, 10.535, 10.308], [8.188, 0.898, 6.807], [1.486, 5.811, 5.158], [3.954, 10.553, 11.925], [0.917, 5.75, 12.172], [5.612, 6.841, 7.155], [10.018, 4.666, 8.418], [8.352, 3.36, 9.951], [0.531, 3.482, 13.69], [2.063, 1.444, 7.778], [8.781, 9.147, 10.324], [3.98, 1.221, 5.83], [5.26, 0.381, 6.4], [0.76, 6.857, 7.474], [5.217, 0.581, 8.001], [10.128, 4.132, 5.911], [8.543, 2.496, 7.134], [6.962, 6.324, 7.954], [1.515, 7.2, 6.068], [6.756, 0.891, 5.995], [4.861, 9.972, 9.109], [1.814, 6.58, 11.08], [9.686, 2.543, 10.423], [8.235, 1.179, 12.85], [9.312, 0.175, 5.833], [4.398, 1.571, 12.272], [7.69, 5.142, 11.717], [7.954, 6.313, 17.152], [3.102, 7.544, 6.281], [10.389, 9.583, 12.298], [6.912, 2.051, 12.718], [2.435, 10.096, 12.336], [6.259, 9.416, 9.728], [7.593, 6.333, 12.797], [1.356, 10.496, 10.09], [10.288, 1.71, 9.165], [6.658, 5.45, 9.304], [5.558, 2.698, 12.178], [1.259, 4.335, 5.872], [4.125, 8.691, 8.416], [1.693, 5.76, 9.687], [7.865, 5.227, 7.088], [2.407, 1.551, 6.148], [1.242, 8.057, 10.83], [1.058, 4.121, 12.307], [0.943, 5.465, 8.295], [9.067, 4.085, 7.167], [7.73, 9.166, 9.106], [6.071, 6.812, 12.999], [0.387, 9.993, 7.698], [8.899, 9.057, 11.933], [8.744, 1.46, 14.39], [1.448, 0.438, 5.452], [9.26, 1.596, 11.678], [5.148, 3.935, 13.142], [7.754, 7.709, 8.386], [0.361, 3.479, 11.006], [8.077, 10.421, 8.152], [7.142, 4.352, 10.401], [3.618, 4.095, 13.611], [0.643, 8.482, 5.515], [5.111, 9.277, 6.076], [0.287, 9.986, 6.074], [4.492, 8.036, 6.959], [2.027, 2.975, 5.414], [0.948, 0.635, 8.699], [1.867, 4.512, 7.375], [7.988, 5.813, 14.306], [8.738, 10.022, 23.111], [3.811, 4.802, 19.038], [4.857, 10.015, 24.598], [5.899, 2.032, 18.505], [10.227, 1.187, 20.486], [6.312, 3.006, 20.8], [8.637, 1.268, 19.204], [2.455, 6.483, 19.346], [6.557, 8.203, 18.853], [5.224, 8.323, 20.488], [0.903, 1.26, 24.208], [2.402, 9.935, 19.416], [7.622, 1.273, 22.828], [9.016, 6.523, 20.97], [2.678, 2.636, 17.211], [6.154, 1.268, 24.222], [7.769, 6.501, 19.307], [3.495, 6.506, 23.117], [3.802, 9.978, 20.98], [2.048, 10.008, 24.636], [6.307, 6.586, 20.791], [4.857, 6.509, 24.599], [3.78, 6.59, 20.929], [2.049, 6.505, 24.636], [10.238, 9.52, 16.281], [7.302, 6.521, 24.65], [2.052, 3.006, 24.635], [1.037, 6.43, 20.838], [4.907, 4.765, 22.634], [0.905, 8.258, 24.213], [4.903, 1.263, 22.636], [0.904, 4.758, 24.212], [2.534, 3.207, 19.165], [10.382, 1.827, 16.517], [4.86, 3.017, 24.591], [3.296, 3.025, 14.754], [7.712, 3.154, 19.277], [10.407, 8.212, 20.568], [0.982, 2.82, 20.414], [5.075, 1.378, 20.478], [6.272, 10.21, 20.336], [10.411, 4.703, 20.504], [10.15, 1.272, 22.624], [3.738, 3.037, 20.918], [10.154, 8.266, 22.629], [4.907, 8.257, 22.639], [10.107, 10.021, 24.582], [6.154, 4.768, 24.224], [8.74, 6.521, 23.117], [3.392, 5.647, 14.171], [7.625, 8.269, 22.831], [7.303, 3.019, 24.644], [7.3, 10.019, 24.641], [8.959, 9.917, 20.918], [5.188, 4.815, 20.528], [3.581, 1.206, 19.036], [2.376, 1.258, 22.82], [10.108, 6.516, 24.59], [3.909, 8.323, 18.918], [8.738, 3.022, 23.113], [3.493, 10.009, 23.119], [0.81, 0.631, 18.65], [7.862, 9.832, 19.094], [5.938, 4.702, 16.092], [10.152, 4.77, 22.628], [2.38, 8.256, 22.827], [7.625, 4.774, 22.833], [2.376, 4.757, 22.822], [9.021, 3.034, 20.982], [10.11, 3.018, 24.584], [6.156, 8.265, 24.226], [3.493, 3.009, 23.114], [1.301, 4.833, 18.931], [7.846, 10.608, 17.034], [4.302, 7.596, 13.174], [0.762, 7.264, 14.992], [2.418, 9.73, 17.273], [5.771, 7.491, 15.9], [1.351, 2.802, 15.399], [7.927, 1.594, 16.083], [2.11, 6.418, 15.501], [6.885, 6.08, 15.805], [8.57, 7.552, 12.402], [4.851, 9.424, 12.63], [3.361, 8.041, 14.962], [4.885, 10.359, 16.724], [1.777, 0.762, 15.244], [6.249, 1.845, 15.626], [8.139, 2.988, 17.107], [1.359, 8.201, 19.156], [4.15, 8.564, 16.818], [9.092, 8.226, 19.001], [9.029, 4.76, 19.089], [2.732, 6.857, 17.173], [4.583, 1.746, 17.039], [1.431, 4.842, 15.905], [0.856, 0.193, 16.711], [6.534, 4.846, 19.011], [2.677, 3.888, 12.295], [1.006, 10.052, 20.889]]}, "run_times": ["melt and quench of 2 cells with the learned potential PET-MAD, 64 runs (172 atoms): 2,144 to 6,633 s each on 4 vCPUs (AMD EPYC, Intel Xeon).", "r²SCAN relaxation, 127 runs (172 atoms): 118 to 975 s each on 16 vCPUs (AMD EPYC, Intel Xeon).", "HSE06 single point, 4 runs (172 atoms): 532 to 841 s each on 16 vCPUs (AMD EPYC)."]}